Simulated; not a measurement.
{"formula": "Li3BiMnO6", "space_group": "C2", "property": "relaxed structure and formation energy", "method": {"name": "r²SCAN+U (U = 1.7 eV on Mn)", "program": "dft", "known_error": "On oxides and halides with a U in our tests, it missed measured formation enthalpies by 0.03 eV per atom and volumes by 1% on average. Its competing phases and elements may have used any of our builds. Put on one zero, their energies agreed within 0.13 meV per atom in nine of ten, but about one magnetic run in fifty ended in another state."}, "notes": ["The values with spin–orbit coupling rest on a further run, with no atom moved and the spins started along c. All the others leave it out. In our tests on four compounds of Pb, formation energies lay 0.12 eV per atom below measured enthalpies on average without the coupling, and 0.03 below with it.", "The hull is built from a list of measured and predicted phases of these elements, in the same method. Most of those were relaxed by a learned potential and then loosely by DFT, which in a few left the potential's cell as it was.", "The energies of the metals with a U, and of O₂, F₂ and Cl₂, each have a shift that is fitted to measured formation enthalpies.", "A label such as Li1 counts that element's sites, in the structure's order.", "The formation energy is relative to bcc Li, rhombohedral Bi, Mn's fitted energy and O₂'s fitted energy.", "Its gap is called direct or indirect in the zone of the magnetic cell, which is twice as large as the crystal's primitive cell and folds its bands.", "In our tests on oxides, the gap in r²SCAN with a U missed measured ones by 0.5 eV on average, and was about as often too wide as too narrow.", "r²SCAN+U can choose the wrong magnetic order, or give one to a crystal that really has none."], "values": {"formation_energy_eV_per_atom": -1.783, "energy_above_hull_meV_per_atom": 66, "band_gap_eV": 2.62, "gap_is_direct": false, "least_direct_gap_eV": 2.66, "density_g_per_cm3": 5.35, "volume_Å3_per_atom": 10.75, "magnetic_order": "antiferromagnetic", "kind_of_order_is_decided_in_this_method": true, "net_moment_μB_per_formula_unit": 0.0, "formation_energy_with_spin_orbit_eV_per_atom": -1.742, "band_gap_with_spin_orbit_eV": 2.64, "dimensions_of_bonding": 3, "is_polar": true, "nearest_neighbours_Å": {"Mn–O": 1.9, "Li–O": 1.95, "Bi–O": 2.1}, "neighbours": {"Li1": "6 O (2 at 1.95, 2 at 1.98 and 2 at 2.82 Å) and 2 Mn at 2.80 Å [LiO₆ octahedron, uneven bonds, angles 80 to 119°; 2 more O at 3.25 Å]", "Li2": "6 O (2 at 2.08, 2 at 2.17 and 2 at 2.48 Å) [LiO₆ octahedron, uneven bonds, angles 73 to 123°]", "Li3": "6 O (2 at 1.99, 2 at 2.16 and 2 at 2.31 Å) [LiO₆ octahedron, uneven bonds, angles 72 to 101°]", "Bi": "6 O (4 at 2.10 and 2 at 2.12 Å) [BiO₆ octahedron, angles 77 to 101°]", "Mn": "6 O (2 at 1.90, 2 at 1.92 and 2 at 1.93 Å) [MnO₆ octahedron, angles 87 to 96°]", "O1": "1 Mn at 1.90 Å, 3 Li (1 at 1.98, 1 at 2.31 and 1 at 2.48 Å) and 1 Bi at 2.10 Å", "O2": "1 Mn at 1.92 Å, 3 Li (1 at 1.99, 1 at 2.08 and 1 at 2.82 Å) and 1 Bi at 2.10 Å", "O3": "1 Mn at 1.93 Å, 3 Li (1 at 1.95, 1 at 2.16 and 1 at 2.17 Å) and 1 Bi at 2.12 Å"}, "shortest_distances_of_other_pairs_Å": {"Li–Li": 2.78, "Li–Bi": 2.99, "Bi–Mn": 3.02}, "lowest_mixture_of_other_formulas": [{"formula": "Li2MnO3", "space_group": "C2/m", "share_of_atoms": 0.545, "formation_energy_eV_per_atom": -2.198, "structure_is_from": "the Materials Project"}, {"formula": "LiBiO3", "space_group": "Pccn", "share_of_atoms": 0.455, "formation_energy_eV_per_atom": -1.431, "structure_is_from": "the Materials Project"}], "energy_above_that_mixture_meV_per_atom": 66}, "structure": {"cell": {"a": 5.106, "b": 9.308, "c": 5.124, "beta": 103.92}, "sites": [["Li", "2a", 0, 0, 0], ["Li", "2a", 0, 0.3381, 0], ["Li", "2b", 0, 0.2228, 0.5], ["Bi", "2b", 0, 0.5559, 0.5], ["Mn", "2b", 0, 0.8799, 0.5], ["O", "4c", 0.2096, 1.0223, 0.7232], ["O", "4c", 0.2149, 0.7307, 0.7056], ["O", "4c", 0.2549, 0.8929, 0.2777]], "relaxed_in": "r²SCAN+U (U = 1.7 eV on Mn)", "before_relaxation": {"source": "a calculated one from the Open Quantum Materials Database", "space_group": "C2", "cell": {"a": 5.157, "b": 9.228, "c": 5.098, "beta": 107.5}, "sites": [["Li", "2a", 0, 0, 0], ["Li", "2a", 0, 0.3254, 0], ["Li", "2b", 0, 0.191, 0.5], ["Bi", "2b", 0, 0.5243, 0.5], ["Mn", "2b", 0, 0.8493, 0.5], ["O", "4c", 0.2247, 0.9936, 0.7336], ["O", "4c", 0.2316, 0.6978, 0.7172], ["O", "4c", 0.2407, 0.8606, 0.2712]]}}, "notes_on_the_results": {"notes": ["DFT reaches this structure both by itself and after a learned potential has taken the relaxation's first steps. No distortion of lower symmetry was looked for, except any that an order of spins or orbitals brings, so the crystal may be unstable against one.", "Through their 6 O, Li1 and Li2 each share edges with 5 Li, 2 Bi and 2 Mn, and corners with 2 Li (Li–O–Li 163 to 170°), 2 Bi and 2 Mn. Through its 6 O, Li3 shares edges with 4 Li, 3 Bi and 3 Mn, and corners with 4 Li (Li–O–Li 163 to 170°). Through its 6 O, Bi shares edges with 7 Li and 3 Mn, and corners with 4 Li. Through its 6 O, Mn shares edges with 7 Li and 3 Bi, and corners with 4 Li.", "Another structure of this formula, one from OQMD in space group C2 too, lies 1 meV per atom below the crystal, which counts as a tie, and its volume is about 2% smaller.", "Occupations of the d shells' natural orbitals, out of 1 for each spin, with U = 1.7 eV on Mn: Mn, majority 0.99 × 3, 0.50, 0.49 and minority 0.33, 0.32, 0.12 × 2, 0.11."]}, "run_times": {"relaxation_and_ground_state": ["The learned potential PET-OMat, first guess at the structure, which DFT may not use (11 atoms): 11 s on 4 vCPUs (AMD EPYC).", "r²SCAN+U single point, 9 runs: from 8 s (11 atoms, 80 k-points, spin-polarised, light settings) to 25 s (22 atoms, 40 k-points, spin-polarised, light settings) on 4 vCPUs, summing to 2.5 min.", "r²SCAN+U single point, 4 runs (spin-polarised): from 13 s (22 atoms, 40 k-points, light settings) to 41 s (22 atoms, 160 k-points) on 16 vCPUs (Intel Xeon), summing to 91 s.", "r²SCAN+U relaxation, 2 runs (11 atoms, spin-polarised, 7 steps): 13 s (60 k-points) and 23 s (80 k-points) on 16 vCPUs (Intel Xeon).", "r²SCAN+U single point with band energies, 3 runs (22 atoms, spin-polarised): from 12 s (30 k-points, bands at 13 k-points) to 85 s (160 k-points, bands at 145 k-points) on 16 vCPUs (Intel Xeon), summing to 2.5 min.", "r²SCAN+U+SOC single point with band energies (22 atoms, 30 k-points, bands at 13 k-points): 49 s on 16 vCPUs (Intel Xeon).", "Together these used 97 vCPU-minutes."]}}